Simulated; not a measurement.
{"formula": "CdSe", "space_group": "R3m", "property": "large polarons", "method": {"name": "r²SCAN+rVV10, by Fröhlich's model and Feynman's solution of it, from the band masses, the Born charges and the vibrations at Γ, with the response to a field in r²SCAN", "program": "dft", "known_error": "In our tests on six simple semiconductors and halides, the electrons' coupling lay within 20% of the value that follows from measurements in five (listed by Devreese, arXiv:cond-mat/0004497) and was half of it in CuCl (whose measured phonon we took from memory), and holes, edges of d or f bands and compounds of Pb, Bi or Po weren't tested."}, "notes": ["Spin–orbit coupling is left out. Where an edge is made of the levels of Se, other than s levels, it can change that carrier's mass severalfold, and the other values change with the mass.", "Masses are in electron masses, at the polar phonons' energy from each band edge, and α is the Fröhlich coupling. The model leaves out short-range forces, which can trap a carrier whatever its α."], "caution": "Some of these results are doubtful; see the notes after them.", "values": {"electron_frohlich_coupling": 0.375, "electron_polaron_binding_meV": 9.6, "electron_polaron_mass_m_e": 0.1, "hole_frohlich_coupling": 0.991, "hole_polaron_binding_meV": 26, "hole_polaron_mass_m_e": 1.2, "mean_longitudinal_polar_phonon_meV": 26}, "structure": {"cell": {"a": 4.315, "c": 31.698}, "sites": [["Cd", "3a", 0, 0, 0], ["Cd", "3a", 0, 0, 0.2222], ["Cd", "3a", 0, 0, 0.4445], ["Se", "3a", 0, 0, 0.0835], ["Se", "3a", 0, 0, 0.3056], ["Se", "3a", 0, 0, 0.5279]], "relaxed_in": "r²SCAN+rVV10", "starting_structure": "a calculated one from the Alexandria database"}, "ground_state": {"method": "r²SCAN+rVV10", "program": "dft", "energy_above_hull_meV_per_atom": 0, "magnetic_order": "none"}, "notes_on_the_results": {"notes": ["ε∞ is 6.41 and ε₀ is 9.67, and 1/ε∞ − 1/ε₀, as a mean over directions, is 0.0525. The longitudinal polar modes that screen most lie at about 26 meV.", "Electrons, at Γ: the conductivity mass is 0.098, and α uses ⟨√m⟩² = 0.096. Summed over the polar modes, α is 0.37, and with a mean phonon of 26 meV the length √(ħ/2mω) is 39.5 Å. The polaron is bound by 9.6 meV, and its mass is 0.10.", "Holes, at Γ: the conductivity mass is 0.95, and α uses ⟨√m⟩² = 0.67, over 3 bands. Summed over the polar modes, α is 0.99, and with a mean phonon of 26 meV the length √(ħ/2mω) is 15.0 Å. The polaron is bound by 25.6 meV, and its mass is 1.2. With the band's anisotropy, the coupling adds to the polaron's mass, to first order, as α = 1.11 would in a round band. By direction and band, the masses run from about 0.087 to 1.9 or more, so one mass stands for them only roughly.", "Each band within 0.12 eV of an edge is calculated out to 0.4 Å⁻¹ from it, and interpolated smoothly between the calculated directions. The conductivity mass is from the carriers' mean squared speed in those bands, by Boltzmann's weights. Their kT is set to two fifths of the phonons' energy, so that a parabolic band's current would be carried at that energy.", "For the coupling and the range of masses, a band is taken as a parabola in each direction, which understates α and the polaron's mass where it flattens further out. Where it doesn't reach the phonons' energy, the parabola is fitted where it comes nearest to that, and is rough. In the coupling, a split-off band counts by its Boltzmann factor at 300 K, or is left out if it's over 0.04 eV away and flat in some direction. A polaron's mass is the conductivity mass times the factor that Feynman's whole solution gives for the ellipsoid that best fits its band.", "With so narrow a calculated gap, ε∞ and a light band's mass can be far off, and the polarons' values with them.", "The remaining notes are on the crystal's structure and ground state.", "At its size, the gap in r²SCAN+rVV10 is typically 20 to 40% too narrow, by our tests, and can be under half the real one."]}, "run_times": {"this_property": ["r²SCAN+rVV10 finite-difference Γ-point phonons with their ground state (6 atoms, 147 k-points): 40 s on 16 vCPUs (AMD EPYC).", "r²SCAN DFPT permittivity and Born charges with their ground state (6 atoms, 147 k-points, 784-point k-mesh for the density and further k-points of its own for the field's response): 79 s on 16 vCPUs (AMD EPYC).", "r²SCAN+rVV10 single point with band energies (6 atoms, 64 k-points, bands at 56 k-points): 8 s on 4 vCPUs (AMD EPYC).", "Together these used 32 vCPU-minutes."]}}